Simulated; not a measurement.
{"formula": "Fe2Pt8Au", "space_group": "C2/m", "property": "electric field gradients and quadrupole couplings", "method": {"name": "r²SCAN", "program": "dft", "known_error": "These runs use the DFT code's usual PAW data, as the ground state did."}, "notes": ["The gradients are for atoms at rest. Vzz is the tensor's principal value of largest size. A coupling is the size of eQVzz/h, for the isotope's tabulated quadrupole moment Q (Stone, IAEA, INDC(NDS)-0833, 2021). A site's number counts its element's sites in the structure's order.", "Spin–orbit coupling is left out, which can move the gradients at and beside Pt and Au. In our tests it moved some heavy elements' by next to nothing, and Bi's in Bi₂Se₃ by over half.", "At Fe, Pt1, Pt2, Pt3 and Pt4, a coarser mesh of k-points may change the gradient by up to a quarter, or by 0.04 × 10²¹ V/m² where it is small.", "The gradients are those of the magnetic state, whose order, uneven filling of the orbitals or slight distortion can give a site a gradient or an asymmetry that the structure's symmetry forbids. Where it makes a site's atoms differ, the largest is given. An NQR line leaves out the hyperfine field of that order, which would split it.", "The remaining notes are on the crystal's structure and ground state.", "r²SCAN puts the magnetic metals Cr, Fe and Co too low in energy beside many of their compounds, so one that has been made can seem unstable, most of all where that element is among its competing phases.", "r²SCAN can give a metal moments that are too large, or that the real one lacks, and can choose the wrong order."], "structure": {"cell": {"a": 14.084, "b": 3.914, "c": 6.264, "beta": 106.04}, "sites": [["Fe", "4i", 0.2737, 0, 0.3494], ["Pt", "4i", 0.1002, 0, 0.4658], ["Pt", "4i", 0.1829, 0, 0.9156], ["Pt", "4i", 0.353, 0, 0.7899], ["Pt", "4i", 0.4517, 0, 0.2772], ["Au", "2a", 0, 0, 0]], "relaxed_in": "r²SCAN", "starting_structure": "a calculated one from the Alexandria database"}, "values": {"sites": {"Fe": {"Vzz_1e21_V_per_m2": -1.51, "asymmetry": 0.56}, "Pt1": {"Vzz_1e21_V_per_m2": 5.7, "asymmetry": 0.01}, "Pt2": {"Vzz_1e21_V_per_m2": -2.44, "asymmetry": 0.54}, "Pt3": {"Vzz_1e21_V_per_m2": -5.72, "asymmetry": 0.78}, "Pt4": {"Vzz_1e21_V_per_m2": 1.69, "asymmetry": 0.15}, "Au": {"Vzz_1e21_V_per_m2": -4.12, "asymmetry": 0.21, "Vzz_axis": "at 15° to its shortest bond (to Pt)", "isotope": "197Au", "quadrupole_coupling_size_MHz": 54.5, "highest_NQR_line_MHz": 27.5}}}, "ground_state": {"method": "r²SCAN", "program": "dft", "energy_above_hull_meV_per_atom": 57, "magnetic_order": "ferromagnetic"}, "notes_on_the_results": {"notes": ["By Löwdin's projections in the DFT code, Au's d orbitals hold 9.66 electrons, and dxy + dx²−y² − (dxz + dyz)/2 − dz² is +0.03, with z along the axis of Vzz. These counts move charge from anions to cations, so they compare only between sites with like neighbours, and to about 0.03 electron. A positive imbalance makes Vzz more positive, but uneven p orbitals, which aren't counted, often outweigh it.", "The gradient at Pt1, Pt2, Pt3 and Pt4 is what is left of large parts that cancel.", "The gradient at Au is less sure than the known error says. Those of linear gold(I) were 11 to 38% too small, and those of square-planar gold(III) up to 1.9 mm/s off, most of all where the measured one is near zero.", "We haven't compared a gradient at Pt1, Pt2, Pt3 and Pt4 with measurement, so the known error doesn't cover it."]}, "run_times": {"this_property": ["r²SCAN single point with electric field gradients (11 atoms, 1,250 k-points, spin-polarised): 2.3 min on 16 vCPUs (Intel Xeon).", "r²SCAN single point with electric field gradients on a coarser k-mesh as a check (11 atoms, 600 k-points, spin-polarised): 54 s on 16 vCPUs (Intel Xeon).", "r²SCAN single point (11 atoms, 640 k-points, spin-polarised): 67 s on 16 vCPUs (AMD EPYC).", "Together these used 70 vCPU-minutes."]}}